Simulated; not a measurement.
{"step": "Ru(cyclo[CCHCHCHCH])(Cp)* → Ru(Cp)* + cyclo[CCHCHCHCH]*", "abbreviations": {"Cp": "cyclopentadienyl, C5H5"}, "face": "RuAl(110)", "about": "Part of a network of reactions for the thermal atomic layer deposition of RuAl on itself. The slab was cut from the crystal at rev-vdW-DF2's lattice (a = 2.993 Å), and is 6.3 Å thick, with its lowest 50% of atoms held and Al and Ru outermost. In rev-vdW-DF2 its surface energy is 42% above that of the lowest face that was tried, (100), at chemical potentials midway between those of the film's equilibria with its two neighbouring solids. In rev-vdW-DF2's tests of this slab with Cl, CO and an adatom, a finer k-mesh than the energies' moved an energy of adsorption by up to 0.007 eV (0.4%), a wider cell (where the site was the same) by 0.01 eV (0.6%), and more held layers by 0.05 eV (2.7%), where the percentages are of those energies' mean size. The clean slab has no moment in rev-vdW-DF2, but r²SCAN+rVV10 has a magnetic state that is 1 meV an atom lower, which isn't used.", "method": "Plane-wave PAW DFT in our DFT code. rev-vdW-DF2 made the structures and vibrations, from starts that learned potentials proposed, and r²SCAN+rVV10, optB88-vdW and RPBE are single points on those structures. optB88-vdW is close kin to rev-vdW-DF2, so their agreement shows little, and RPBE has no dispersion, so it binds large fragments too weakly. A star marks what is adsorbed. Each fragment is alone in its cell on a clean face, where a film that grows is crowded and rough. Energies are electronic, with no zero-point energy unless they say so. The slab is Al56Ru56, with its lowest 56 atoms held, in a cell of 1.77 nm² by 25 Å, with a dipole correction. Its k-mesh is 2×2 shifted for structures and 3×3 shifted for energies, which are extrapolated from a Gaussian smearing of 0.2 eV. Each energy had a search for lower electronic states. rev-vdW-DF2's also tested for a magnet, and the other methods have spin only where it found one. Wavenumbers are with the slab held still, so by the reduced mass the stretch of a bond to one of its atoms is too low, by up to about half where that atom is much the lighter. Reactants and products are each at their lowest found, and apart, from runs that aren't among those timed here. Atoms count as bonded within 1.22 times the sum of their covalent radii plus 0.1 Å, and hollows of different stacking aren't told apart.", "search": "The learned potential PET-MAD began 32 scans, and refined the lowest, which it also tried at 24 other places. Another learned potential climbed from 32 copies of the lowest tops. DFT tried 4 of the lowest paths, and a lower one may exist. Moves between sites and conformers are taken to be faster than the step. One calculator jumped between all these structures, which is the likely cause of any warning on its trajectory's energy.", "known_errors": ["Against 15 barriers of small molecules on Ru, Rh, Ir and NiAl, derived from measurements (three are those of functionals that match molecular beams, one of them RPBE), the mean absolute error was 0.41 eV (46% of the mean size) in rev-vdW-DF2, 0.50 (55%) in r²SCAN+rVV10, 0.35 (39%) in optB88-vdW and 0.16 (18%) in RPBE. On average rev-vdW-DF2 put the 7 from the gas 0.56 eV (77%) too low, the 5 splittings on the surface 0.29 eV (31%) too low and the 3 recombinations 0.28 eV (22%) too high. In rev-vdW-DF2, 29 differences between them of over 0.2 eV (0.87 on average) were 58% off, and 86% had the right sign. So rev-vdW-DF2 missed our pass mark (0.2 eV and 25%, with differences under 50% off and 85% right in sign). RPBE met it. Trends between faces are barely tested. No measured case had a halogen, a precursor or a large ligand, or was on Mo or a silicide.", "In all 26 whole reactions that were checked against tabulated enthalpies (of metal halides, carbonyls and RuO₄), all four methods put the way from the gaseous precursor to the film too far uphill, by a mean 1.6 to 1.9 eV a molecule (47% to 57% of the mean size). Their spread doesn't show this error, and how it's shared among the steps is unknown.", "A random 162 steps were searched again on PET-MAD alone, about three times as hard and from another seed. In rev-vdW-DF2 its top was over 0.1 eV lower (about 14% of a typical barrier) in 24, and that much higher in 11. Only 10 of the lower ones were converged saddles that lead to the products, and those were at most 0.5 eV lower.", "As a test of the program alone, VASP made r²SCAN+rVV10 single points on the same structures for 1099 steps of smaller fragments without spin. Its barriers differed from our DFT code's by a mean 0.004 eV (0.6% of their mean size), and by at most 0.03."], "outcome": "The top is a saddle that was converged on DFT's forces, with a negative curvature along its mode. DFT relaxations from its two sides gave the structures before and after it. Those could stop at 0.05 eV/Å, so either may be a shelf and no true minimum.", "top_above_the_reactants_eV": {"rev-vdW-DF2": 0.75, "r²SCAN+rVV10": 0.67, "optB88-vdW": 0.75, "RPBE": 0.74, "range": "0.08 eV, 11% of their mean size (0.08 eV without RPBE)"}, "reaction_energy_eV": {"rev-vdW-DF2": 0.06, "r²SCAN+rVV10": -0.13, "optB88-vdW": 0.09, "RPBE": -0.16, "range": "0.25 eV, 227% of their mean size (0.22 eV without RPBE)", "signs": "differ"}, "rates": {"about": "By transition-state theory, at kT/h over the highest in free energy of the top and the two sides, with no tunnelling, diffusion or count of equivalent paths. Where two fragments meet, a constant is per site, and is to be multiplied by both coverages. The adsorbate's atoms vibrate harmonically on a rigid slab, with imaginary modes and those under 50 cm⁻¹ raised to that, which understates the entropy of what is loosely bound.", "°C": [200, 300, 400], "forward": {"rev-vdW-DF2_zero_point_change_to_the_top_eV": -0.08, "rev-vdW-DF2_prefactor_over_the_top_at_300_°C_per_s": "8.6e+12", "log10_rate_constant_per_s": {"rev-vdW-DF2": [5.8, 7.1, 8.0], "r²SCAN+rVV10": [6.6, 7.8, 8.6], "optB88-vdW": [5.8, 7.1, 8.0], "RPBE": [5.8, 7.1, 8.0], "range": [0.8, 0.7, 0.6], "range_without_RPBE": [0.8, 0.7, 0.6]}}, "backward": {"rev-vdW-DF2_zero_point_change_to_the_top_eV": -0.11, "rev-vdW-DF2_prefactor_over_the_top_at_300_°C_per_s": "6.4e+12", "log10_rate_constant_per_s": {"rev-vdW-DF2": [6.5, 7.7, 8.5], "r²SCAN+rVV10": [5.4, 6.8, 7.7], "optB88-vdW": [6.9, 8.0, 8.7], "RPBE": [4.2, 5.8, 6.9], "range": [2.7, 2.2, 1.8], "range_without_RPBE": [1.5, 1.2, 1.0]}}}, "in_rev-vdW-DF2": {"apart": {"Ru(cyclo[CCHCHCHCH])(Cp)*": "Ru to 1 Al and 2 Ru; C to 1 Al; C to 1 Ru (×4)", "Ru(Cp)*": "Ru to 2 Al and 2 Ru", "cyclo[CCHCHCHCH]*": "C to 2 Ru; C to 1 Ru (×4)"}, "along_the_path": {"before": {"eV_against_the_top_on_the_structures_mesh": -0.53, "parting_Ru1–C12_Å": 2.12, "bonded": "Ru to 2 Al and 2 Ru; C to 1 Al and 1 Ru (×3); C to 1 Ru (×2)"}, "top": {"eV_against_the_top_on_the_structures_mesh": 0.0, "parting_Ru1–C12_Å": 2.89, "bonded": "Ru to 2 Al and 2 Ru; C to 1 Al and 1 Ru (×2); C to 1 Ru (×2)"}, "after": {"eV_against_the_top_on_the_structures_mesh": -0.02, "parting_Ru1–C12_Å": 3.25, "bonded": "Ru to 2 Al and 2 Ru; C to 1 Al and 1 Ru (×2); C to 1 Ru (×2)"}}, "at_the_top": {"bonds_to_the_slab_Å": {"Ru1–Ru(s)": [2.44, 2.45], "Ru1–Al(s)": [2.81, 2.81], "C12–Ru(s)": [2.14], "C12–Al(s)": [2.14], "C13–Al(s)": [2.12], "C13–Ru(s)": [2.44], "C15–Ru(s)": [2.52], "C19–Ru(s)": [2.32]}, "own_bonds_Å": {"Ru1–C2": 2.25, "Ru1–C4": 2.24, "C2–C4": 1.44, "Ru1–C6": 2.27, "C4–C6": 1.43, "Ru1–C8": 2.22, "C6–C8": 1.43, "Ru1–C10": 2.23, "C2–C10": 1.42, "C8–C10": 1.44, "C12–C13": 1.5, "C13–C15": 1.46, "C15–C17": 1.41, "C12–C19": 1.46, "C17–C19": 1.43}, "bader_charge_e": -1.06, "bader_charges_e": {"Ru1": 0.06, "C2": -0.09, "C4": -0.1, "C6": -0.08, "C8": -0.1, "C10": -0.1, "C12": -0.44, "C13": -0.41, "C15": -0.13, "C17": -0.08, "C19": -0.15}, "work_function_eV": {"clean": 4.91, "with_it": 4.27}, "d_band_centre_of_the_bonded_atoms_when_clean_eV": -0.83, "largest_move_of_a_slab_atom_Å": 0.3, "wavenumbers_cm-1": "8i 45 48 71 104 113 132 144 161 219 288 318 324 343 351 554 556 559 613 632 653 744 775 783 793 804 806 816 823 829 872 882 901 959 983 996 1020 1032 1041 1043 1074 1100 1142 1244 1255 1326 1338 1340 1364 1395 1409 2570 3034 3070 3109 3129 3133 3143 3149 3155", "structure_Å": "Ru1 0.00 0.00 1.88; C2 -0.16 -0.73 4.00; H3 -0.56 -1.71 4.23; C4 1.22 -0.45 3.70; H5 2.03 -1.17 3.70; C6 1.34 0.95 3.44; H7 2.25 1.48 3.19; C8 0.03 1.52 3.50; H9 -0.23 2.56 3.33; C10 -0.90 0.47 3.87; H11 -1.97 0.59 4.01; C12 -1.44 -2.48 1.57; C13 -0.58 -3.70 1.69; H14 0.53 -3.61 1.88; C15 -1.39 -4.79 2.26; H16 -0.98 -5.70 2.69; C17 -2.66 -4.26 2.54; H18 -3.46 -4.79 3.06; C19 -2.73 -2.89 2.14; H20 -3.49 -2.19 2.51; Al(s) -1.35 1.72 0.12; Al(s) 1.20 -1.73 0.02; Ru(s) 1.20 0.90 -0.04; Ru(s) -1.35 -0.95 0.08; Al(s) -1.31 -3.52 -0.29; Ru(s) 1.09 -4.32 0.04; Ru(s) -1.33 -6.07 0.09; Ru(s) -3.72 -2.60 0.06"}}, "notes": ["Whatever has over nine atoms other than H is in a wider cell than the rest. Each energy is taken against its own cell's clean slab."], "doubts": ["Some of these results are doubtful; see the notes after them."], "notes_on_the_results": {"doubts": ["Ru(cyclo[CCHCHCHCH])(Cp)* has a ring that lies on the slab, and holds its Ru by only one carbon, so it's well on the way to splitting."]}, "run_times": ["a search for a fragment's poses with the learned potential PET-MAD (132 atoms): 952 s on 16 vCPUs (AMD EPYC).", "a search for a step's saddles with the learned potential PET-MAD (132 atoms): 2,041 s on 16 vCPUs (AMD EPYC).", "rev-vdW-DF2 search for a saddle and its ends in our DFT code, with the learned potential PET-MAD choosing the steps, 2 runs (132 atoms): 826 to 1,771 s each on 16 vCPUs (AMD EPYC).", "rev-vdW-DF2 relaxation of a slab in our DFT code (112 atoms): 59 s on 16 vCPUs (Intel Xeon).", "rev-vdW-DF2 single point on a slab in our DFT code, with a search for lower electronic states, 3 runs (112 to 132 atoms): 43 to 1,091 s each on 16 vCPUs (AMD EPYC, Intel Xeon).", "r²SCAN+rVV10 single point on a slab in our DFT code, with a search for lower electronic states, 2 runs (112 to 132 atoms): 177 to 267 s each on 16 vCPUs (AMD EPYC).", "optB88-vdW single point on a slab in our DFT code, with a search for lower electronic states, 2 runs (112 to 132 atoms): 113 to 302 s each on 16 vCPUs (AMD EPYC, Intel Xeon).", "RPBE single point on a slab in our DFT code, with a search for lower electronic states, 2 runs (112 to 132 atoms): 69 to 159 s each on 16 vCPUs (AMD EPYC, Intel Xeon).", "searches for saddles and their ends with a learned potential, and not DFT (132 atoms): 28 s on one shared H100.", "rev-vdW-DF2 force constants of an adsorbate by finite differences in our DFT code, 4 runs (132 atoms): 1,196 to 1,600 s each on 16 vCPUs (AMD EPYC, Intel Xeon)."]}